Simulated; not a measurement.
{"formula": "Mg2GeO4", "space_group": "Fd-3m", "property": "refractive index and optical absorption", "method": {"name": "r²SCAN by independent particles, moved to HSE06's gap, without excitons, local fields, phonons or spin–orbit coupling", "program": "dft", "known_error": "In our tests on 54 crystals with direct gaps over 1.2 eV, it missed the refractive index measured below the gap by 3% on average, while Abbe numbers were about a quarter too high, and absorption near the edge was often only half the measured."}, "notes": ["The remaining notes are on the crystal's structure and ground state.", "The measured crystal that matches it was made under high pressure, and may be only metastable at normal pressure.", "The gap in r²SCAN is typically 20 to 30% too narrow, by our tests."], "caution": "The crystal's structure or ground state is in some doubt; see the notes after the results.", "values": {"refractive_index_at_long_wavelengths": 1.74, "electronic_permittivity": 3.03, "refractive_index_at_589_nm": 1.76, "abbe_number": 55, "onset_of_direct_absorption_at_1_per_μm_eV": 5.23, "onset_above_band_gap_eV": 0.01, "onset_of_direct_absorption_at_10_per_μm_eV": 6.06, "direct_absorption_at_589_nm_per_μm": 0, "efficiency_of_an_ideal_solar_cell_0.5_μm_thick_by_direct_absorption_percent": 0.0}, "measured": ["The measured refractive index is 1.769, on a powder (Swanson et al., NBS Circular 539, 1960).", "An index that is measured with visible or near-infrared light lies above its long-wavelength limit, and the more so the nearer the light is to the gap.", "Measured: refractive index 1.768 (spinel, at 589 nm)."], "structure": {"origin_choice": 2, "cell": {"a": 8.248}, "sites": [["Mg", "16c", 0, 0, 0], ["Ge", "8b", 0.375, 0.375, 0.375], ["O", "32e", 0.2502, 0.2502, 0.2502]], "relaxed_in": "r²SCAN", "starting_structure": "a measured one from the Crystallography Open Database"}, "ground_state": {"method": "r²SCAN", "program": "dft", "energy_above_hull_meV_per_atom": 0, "magnetic_order": "none"}, "notes_on_the_results": {"notes": ["Every transition is moved up by 1.10 eV, which makes the least direct gap 5.22 eV, as in HSE06. That is also its band gap.", "The transition across r²SCAN's least direct gap, at Γ, is allowed: its Kane energy 2|p|²/m is 7.0 eV, as a mean over polarisations. That is summed over the 3 transitions within about 0.03 eV of the lowest.", "Up to 12 eV, the mean ε₂, smoothed, has peaks of 1.8 at 8.7 eV, 2.0 at 9.7 eV and 3.1 at 10.7 eV.", "The onsets share the error of HSE06's gap. In our tests on crystals other than halides to which it gave 4 to 6 eV, HSE06 missed 14 measured band gaps by 0.4 eV on average, nearly always too narrow, and 28 edges of absorption by as much, either way.", "The remaining notes are on the crystal's structure and ground state.", "Learned potentials relaxed some other structures of this formula and put them higher, and DFT didn't calculate them, so one may still be lower."]}, "run_times": {"this_property": ["HSE06 single point (14 atoms, 4×4×4 k-mesh): 6 s on 16 vCPUs (AMD EPYC).", "r²SCAN single point with independent-particle optics, 2 runs (14 atoms, 5×5×5 k-mesh): 10 s (1 k-point for the optics, 22 empty bands) and 61 s (35 empty bands) on 4 vCPUs (AMD EPYC).", "Together these used 6.3 vCPU-minutes."]}}